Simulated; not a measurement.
{"formula": "Ba8Rh3Au2", "space_group": "C2/m", "property": "magnetic ground state among collinear orders", "method": {"name": "r²SCAN", "program": "dft", "known_error": "On metals with no moment on V to Ni or in an f shell in our tests, it told rightly whether a magnet has a net moment or is an antiferromagnet in 4 of 7, gave moments to 7 of 18 that have no magnetic order, and made weak magnets' moments several times too large. Its competing phases and elements may have used any of our builds. Put on one zero, their energies agreed within 0.13 meV per atom in nine of ten, but about one magnetic run in fifty ended in another state."}, "notes": ["The values with spin–orbit coupling rest on a further run, with no atom moved and the spins started along c. All the others leave it out.", "r²SCAN can give a metal moments that are too large, or that the real one lacks, and can choose the wrong order."], "caution": "Some of these results are doubtful; see the notes after them.", "structure": {"cell": {"a": 15.029, "b": 9.117, "c": 7.709, "beta": 90.58}, "sites": [["Ba", "4i", 0.1091, 0, 0.3287], ["Ba", "4i", 0.3886, 0, 0.6474], ["Ba", "8j", 0.1157, 0.2394, 0.8308], ["Rh", "2a", 0, 0, 0], ["Rh", "4h", 0, 0.2613, 0.5], ["Au", "4i", 0.2565, 0, 0.999]], "relaxed_in": "r²SCAN", "starting_structure": "a calculated one from the Alexandria database"}, "values": {"magnetic_order": "ferromagnetic", "kind_of_order_is_decided_in_this_method": false, "net_moment_μB_per_formula_unit": 0.6, "magnetisation_T": 0.013, "spin_polarisation_at_fermi_level_percent": -21, "with_spin_orbit": {"net_spin_moment_μB_per_formula_unit": 0.59}, "without_it_on_the_same_k_points": {"net_spin_moment_μB_per_formula_unit": 0.59}, "list_of_orders": [{"order": "parallel spins", "energy_meV_per_magnetic_atom": 0}, {"order": "no moments", "energy_meV_per_magnetic_atom": 36}]}, "ground_state": {"method": "r²SCAN", "program": "dft", "energy_above_hull_meV_per_atom": 33}, "notes_on_the_results": {"notes": ["By their coarse meshes of k-points, the list's energies can be several meV off.", "The polarisation is averaged over about 0.1 eV, and is negative since it favours the minority spin.", "The magnetic order is undecided, since no order with opposed spins was tried. The values are for parallel spins. The moment lies between the atoms.", "This is the lowest state found from two collinear starts. The list's distances and energies, per magnetic atom, are from rougher runs with fewer k-points, on the structure relaxed from parallel spins. With the two compared states relaxed and with the full k-points, the best other state lies 35 meV per magnetic atom higher. Most of the moment lies outside the spheres of the atoms that count as magnetic, so these energies aren't couplings between those atoms' spins. The atoms that count as magnetic here are 1/3 of the Rh."]}}